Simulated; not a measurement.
{"formula": "ZnSiAsP", "space_group": "Cc", "property": "orbital make-up of the electronic states", "method": {"name": "r²SCAN, with Löwdin's projections of the states", "program": "our DFT code", "known_error": "In our tests on 61 crystals, our DFT code and VASP agreed within 0.05 eV on a centre and 1 point on a share nine times in ten, but another choice of orbitals often changes a share by 10 to 60% of itself, and typically moves a centre by 0.1 eV, or by 0.3 for an early metal's d and 0.7 for a metal's p."}, "notes": ["Our DFT code projects the states on free atoms' orbitals, made orthogonal by Löwdin's method, and our own script averages over energy, so counts and shares are approximate.", "A shell's centre is the mean energy of the middle 80% of its filled states, over all its element's atoms, and its marks are the means around their 10% and 90% points. Its count includes its share of the bonds, so a formally empty shell has one too.", "In our tests against measurement (in arXiv:1505.05245 and arXiv:2007.11150), r²SCAN put the d states of Zn and Cd 1.6 to 3.2 eV too high.", "Energies are from the valence-band top, and states are counted down to −17 eV. A shell may have gaps between its marks, so its centre is a mean and needn't be a level. Weight in a distant band can pull a mark far out, and the centre too.", "The shares of the highest filled and the lowest empty state are means over any states that are degenerate with them. Those within 0.3 eV can differ, since a flatter band nearby can outweigh that state.", "The rest of the states lies in shells that aren't named, such as most elements' outer s, or in no orbital, as between the atoms. Most metals' empty p shells aren't projected on, so their neighbours' counts and shares take in part of that weight.", "The remaining notes are on the crystal's structure and ground state.", "The gap in r²SCAN is typically 20 to 30% too narrow, by our tests."], "structure": {"cell": {"a": 7.771, "b": 7.766, "c": 6.576, "beta": 125.75}, "sites": [["Zn", "4a", 0, 0.1338, 0], ["Si", "4a", 0.0137, 0.3803, 0.4998], ["As", "4a", 0.1403, 0.1307, 0.7499], ["P", "4a", 0.1256, 0.3842, 0.2502]], "relaxed_in": "r²SCAN", "starting_structure": "a calculated one from the Open Quantum Materials Database"}, "values": {"filled_shells": {"Zn 3d": {"electrons_per_atom": 10.0, "centre_eV": -6.91, "lower_mark_eV": -7.2, "upper_mark_eV": -6.4}, "Si 3p": {"electrons_per_atom": 2.4, "centre_eV": null, "lower_mark_eV": null, "upper_mark_eV": -2.0}, "As 4s": {"electrons_per_atom": 1.6, "centre_eV": -10.95, "lower_mark_eV": -12.9, "upper_mark_eV": -4.8}, "As 4p": {"electrons_per_atom": 4.0, "centre_eV": -2.97, "lower_mark_eV": -6.8, "upper_mark_eV": -0.8}, "P 3p": {"electrons_per_atom": 4.1, "centre_eV": -3.39, "lower_mark_eV": -7.2, "upper_mark_eV": -1.0}}, "shares_within_0.3_eV_of_the_valence_band_top_percent": {"As 4p": 45, "P 3p": 40, "Si 3p": 4, "Zn 3d": 3, "the rest": 7}, "shares_within_0.3_eV_of_the_conduction_band_bottom_percent": {"Si 3p": 40, "As 4p": 11, "P 3p": 7, "As 4s": 5, "Zn 3d": 1, "the rest": 36}, "shares_of_the_highest_filled_state_percent": {"P 3p": 45, "As 4p": 43, "Zn 3d": 4, "Si 3p": 3, "the rest": 5}, "shares_of_the_lowest_empty_state_percent": {"Si 3p": 47, "As 4s": 8, "As 4p": 6, "P 3p": 3, "the rest": 36}}, "ground_state": {"method": "r²SCAN", "program": "our DFT code", "energy_above_hull_meV_per_atom": 4, "magnetic_order": "none"}, "notes_on_the_results": {"notes": ["Part of Si 3p lies far down, among the s bands, which pull its lower mark down to −11.4 eV, and can pull its centre too, which comes out at −5.41 eV, so neither is given as a value."]}, "run_times": {"this_property": ["Our DFT code, r²SCAN single point with density of states (8 atoms, 5×5×5 k-mesh, 1,584-point k-mesh for the density of states): 29 s on 16 vCPUs (AMD EPYC)."]}}